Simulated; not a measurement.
{"material": "amorphous Bi₅₄Ti₂₇Zn₁₉ oxide", "family": "optical oxide films and glasses", "design": {"base": "Bi", "second": "Ti", "second_percent": 27, "third": "Zn", "third_percent": 19, "fourth": null, "fourth_percent": 0}, "nominal_atomic_percent": {"Bi": 21.26, "O": 60.63, "Ti": 10.63, "Zn": 7.48}, "method": "One cell of this glass, which learned potentials quenched from the melt and DFT then relaxed. One cell's values scatter about the glass's. Springs kept the hot anions from pairing. So fast a quench leaves more disorder than a real glass has, and the composition may really crystallise or unmix. VASP then calculated the cells in r²SCAN+rVV10 at one k-point, without spin. A cell counts as relaxed if no force is over 0.15 eV/Å. A learned potential proposes how the ions follow a strain or a field, and directions in which it slides are pinned. That can leave one cell's modulus a fifth too high. The moduli are Voigt's averages, an upper bound. Neighbours are counted within 1.32 times the cation's usual distance to its three nearest anions, and their means are over the cations. The mean bond length averages each kind of bond's median. The formation energy is from the elements' crystals and molecules, whose runs had their own cutoff and k-meshes, with no correction. The electrons' responses are plain r²SCAN's. ε∞ and the Born charges are from our DFT code, by perturbation theory on a 3×3×3 mesh, and the ions' part of κ from its r²SCAN+rVV10 forces at one k-point. For the charges and the ions' part, our DFT code first relaxed each cell's atoms and volume again, in r²SCAN+rVV10. ε∞, the other values and any relaxed structure shown are of the cells as VASP had relaxed them. The spectrum is VASP's, of independent electrons on a 2×2×2 mesh, with the empty bands raised by HSE06's shift. Tauc's line is fitted where α is 30,000 to 200,000 per cm, and no gap is given where it ends well below the cells' lowest transitions. The index is at 633 nm, from our DFT code's ε∞, with that spectrum's dispersion.", "check_against_measurements": {"summary": "Against measurements on dense films and bulk glasses of oxides and oxynitrides, this method's mean error, and its root-mean-square error in a change, were: density 1% low and 5% (45 cases); Young's modulus 18% low and 21% (29 cases); index 1% high and 3% (34 cases); dielectric constant κ 3% low and 37% (76 cases); Tauc gap 13% low and 23% (31 cases, and 1 with no value). Over amorphous materials of all sorts, they were 1% high and 2% for 50 bond lengths, and 1% high and 13% for 53 coordination numbers. No formation energy or thermal conductivity was compared. Those cases had ε∞, the Born charges and the forces from VASP, so the index and κ with our DFT code's haven't been compared with measurements.", "properties": {"density": {"bar": "met", "least_change_taken_as_resolved": "12%"}, "Young's modulus": {"bar": "missed, with an error in a change of 21% (23% among films), against a bar of 11% and 64% for predicting no change", "least_change_taken_as_resolved": "26%"}, "refractive index": {"bar": "missed, with an error in a change of 4.1% among films, against a bar of 3.5% and 19% for predicting no change", "least_change_taken_as_resolved": "7%"}, "dielectric constant κ": {"bar": "missed, with an error in a change of 37% (45% among films), against a bar of 15% and 90% for predicting no change", "least_change_taken_as_resolved": "57%"}, "Tauc gap": {"bar": "missed, with an error in a change of 23%, against a bar of 9% and 39% for predicting no change", "least_change_taken_as_resolved": "26%"}, "mean bond length": {"bar": "missed, with an error in a change of 2.7% among films, against a bar of 2% and 22% for predicting no change", "least_change_taken_as_resolved": "4%"}, "mean coordination number": {"bar": "missed, with an error in a change of 13% (15% among films), against a bar of 10% and 69% for predicting no change", "least_change_taken_as_resolved": "17%"}}}, "atoms_in_the_cell": {"Bi": 22, "O": 63, "Ti": 11, "Zn": 8}, "density_g_per_cm3": 7.408, "youngs_modulus_gpa": 52.162, "mean_coordination": 5.317, "mean_bond_length_angstrom": 2.159, "formation_energy_ev_per_atom": -1.991, "static_dielectric_constant": 31.386, "refractive_index": 2.417, "tauc_gap_ev": 3.552, "bulk_modulus_gpa": 48.729, "shear_modulus_gpa": 19.735, "electronic_dielectric_constant": 5.46, "hse06_gap_between_levels_at_gamma_ev": 3.467, "failures": [], "structure_from_the_learned_potential": {"cubic_cell_side_angstrom": 11.494, "positions_angstrom": {"Bi": [[7.354, 10.246, 2.522], [7.312, 2.184, 11.072], [1.366, 2.295, 10.883], [11.445, 5.776, 5.304], [4.259, 0.938, 1.498], [8.361, 9.244, 9.567], [11.225, 8.759, 7.829], [1.605, 7.638, 2.577], [1.473, 3.753, 2.748], [2.906, 0.337, 7.699], [10.624, 5.117, 8.946], [10.445, 9.397, 3.88], [2.284, 6.285, 10.162], [7.261, 6.062, 10.223], [6.897, 4.96, 2.734], [9.564, 1.477, 8.288], [1.913, 10.166, 10.568], [0.408, 1.353, 5.248], [7.525, 2.643, 5.493], [5.815, 7.723, 5.191], [5.058, 7.675, 1.228], [9.722, 2.028, 2.794]], "O": [[2.625, 8.618, 4.313], [11.074, 11.489, 3.612], [6.276, 4.873, 7.754], [3.435, 3.625, 3.61], [4.881, 10.328, 1.051], [6.214, 10.207, 8.924], [4.093, 0.644, 5.301], [0.752, 7.691, 6.375], [8.209, 9.939, 4.529], [3.923, 9.49, 6.856], [2.854, 11.002, 2.971], [10.783, 6.774, 1.06], [0.098, 4.89, 10.857], [3.802, 7.472, 8.994], [11.277, 0.319, 0.945], [1.682, 0.703, 9.533], [2.104, 2.164, 6.589], [8.638, 5.568, 1.712], [6.9, 8.068, 2.308], [3.623, 4.631, 8.699], [8.238, 3.37, 3.626], [0.687, 9.568, 2.305], [3.87, 4.099, 6.118], [2.298, 0.526, 0.777], [1.888, 5.766, 4.232], [6.088, 5.849, 0.703], [11.314, 7.152, 9.268], [8.795, 4.081, 6.631], [9.351, 9.41, 2.03], [1.178, 5.088, 7.019], [5.653, 0.858, 11.114], [1.469, 9.577, 8.526], [10.335, 9.726, 10.649], [6.701, 0.104, 6.514], [5.882, 3.763, 10.361], [5.129, 9.975, 4.216], [4.586, 1.658, 8.147], [5.792, 3.39, 1.549], [9.686, 1.034, 10.401], [9.159, 1.379, 5.748], [1.299, 3.305, 8.986], [7.72, 10.502, 11.155], [8.602, 0.768, 1.441], [8.775, 6.414, 8.223], [1.689, 7.963, 11.362], [10.595, 3.533, 1.526], [5.829, 8.454, 10.873], [6.066, 7.81, 7.519], [9.332, 10.955, 7.849], [1.39, 1.658, 3.258], [3.408, 2.869, 0.138], [4.832, 6.192, 3.651], [7.358, 6.216, 5.319], [3.995, 6.702, 6.056], [7.535, 1.817, 8.876], [0.201, 3.669, 4.421], [3.946, 10.238, 9.818], [8.543, 7.573, 10.992], [1.677, 11.043, 5.557], [3.552, 5.667, 0.292], [6.61, 1.021, 3.821], [11.316, 7.288, 3.638], [8.985, 4.752, 10.572]], "Ti": [[3.626, 5.295, 4.699], [4.81, 8.901, 8.346], [5.638, 10.347, 10.861], [7.781, 5.534, 6.964], [4.726, 4.18, 0.273], [10.166, 5.081, 0.629], [9.712, 11.265, 0.164], [1.064, 11.419, 2.26], [2.316, 3.857, 7.589], [3.14, 10.363, 4.581], [5.768, 0.004, 4.977]], "Zn": [[8.515, 10.998, 6.088], [4.66, 6.064, 7.792], [3.558, 2.435, 5.139], [2.598, 8.071, 6.281], [8.774, 7.552, 1.464], [5.201, 3.402, 8.54], [6.14, 0.547, 8.306], [11.144, 7.977, 11.131]]}}, "structure_relaxed_by_dft": {"cubic_cell_side_angstrom": 11.426, "positions_angstrom": {"Bi": [[7.324, 10.197, 2.479], [7.435, 2.227, 10.983], [1.325, 2.207, 10.816], [11.241, 5.759, 5.222], [4.247, 0.965, 1.44], [8.254, 9.116, 9.52], [11.077, 8.631, 7.789], [1.3, 7.448, 2.266], [1.462, 3.737, 2.696], [2.939, 0.294, 7.558], [10.632, 4.961, 8.825], [10.418, 9.382, 3.913], [2.254, 6.202, 10.179], [7.241, 5.981, 10.199], [6.853, 5.078, 2.828], [9.611, 1.441, 8.201], [1.85, 10.093, 10.398], [0.454, 1.345, 5.167], [7.44, 2.706, 5.627], [5.672, 7.768, 5.222], [5.02, 7.691, 1.151], [9.497, 2.008, 2.914]], "O": [[2.697, 8.573, 4.341], [11.005, 0.107, 3.447], [6.214, 4.861, 7.761], [3.427, 3.74, 3.571], [4.965, 10.235, 1.039], [6.228, 10.174, 8.867], [4.112, 0.731, 5.176], [0.625, 7.663, 6.21], [8.204, 9.819, 4.508], [4.02, 9.429, 6.891], [2.861, 10.855, 2.796], [10.953, 6.613, 1.084], [0.078, 4.733, 10.8], [3.786, 7.382, 9.044], [11.3, 0.294, 0.798], [1.617, 0.672, 9.349], [2.108, 2.165, 6.517], [8.675, 5.565, 1.785], [6.856, 8.011, 2.286], [3.506, 4.555, 8.698], [8.135, 3.527, 3.791], [0.645, 9.502, 2.274], [3.743, 4.178, 6.098], [2.335, 0.446, 0.632], [1.729, 5.728, 4.168], [6.069, 5.826, 0.694], [11.353, 6.996, 9.197], [8.727, 4.156, 6.667], [9.341, 9.367, 2.01], [1.006, 5.065, 7.035], [5.691, 0.873, 11.019], [1.506, 9.402, 8.29], [10.29, 9.656, 10.503], [6.663, 0.071, 6.472], [5.864, 3.775, 10.355], [5.172, 9.974, 4.129], [4.585, 1.654, 8.074], [5.771, 3.404, 1.647], [9.558, 1.055, 10.369], [9.107, 1.416, 5.836], [1.126, 3.24, 8.869], [7.708, 10.409, 11.135], [8.57, 0.738, 1.422], [8.769, 6.439, 8.188], [1.631, 7.934, 11.355], [10.444, 3.379, 1.511], [5.913, 8.391, 10.696], [6.089, 7.695, 7.557], [9.319, 10.826, 7.806], [1.554, 1.633, 3.195], [3.402, 2.829, 0.201], [4.748, 6.27, 3.677], [7.259, 6.23, 5.283], [3.851, 6.726, 6.095], [7.56, 1.879, 8.766], [0.136, 3.559, 4.357], [3.942, 10.162, 9.777], [8.702, 7.43, 10.978], [1.734, 10.962, 5.468], [3.498, 5.62, 0.441], [6.793, 1.052, 3.824], [10.97, 7.258, 3.575], [8.862, 4.546, 10.597]], "Ti": [[3.49, 5.404, 4.688], [4.842, 8.796, 8.411], [5.656, 10.376, 10.78], [7.687, 5.617, 6.964], [4.736, 4.167, 0.371], [10.085, 4.935, 0.643], [9.678, 11.156, 0.155], [1.089, 11.333, 2.191], [2.216, 3.839, 7.535], [3.179, 10.265, 4.438], [5.785, 0.084, 4.908]], "Zn": [[8.472, 10.898, 6.057], [4.568, 5.995, 7.765], [3.559, 2.52, 5.074], [2.481, 8.191, 6.331], [8.752, 7.515, 1.551], [5.134, 3.385, 8.571], [6.154, 0.58, 8.264], [10.899, 7.824, 10.993]]}}, "run_times": ["r²SCAN response to a field in our DFT code, 8 runs (102 to 104 atoms): 33 to 40 s each on one H100.", "r²SCAN+rVV10 relaxation in our DFT code, 4 runs (102 to 104 atoms): 91 to 183 s each on 8 vCPUs (AMD EPYC, Intel Xeon).", "r²SCAN+rVV10 force constants in our DFT code, along moves proposed by the learned potential PET-MAD-S 1.6, 4 runs (102 to 104 atoms): 148 to 554 s each on 8 vCPUs (AMD EPYC)."]}